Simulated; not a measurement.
{"formula": "KHgInCl6", "space_group": "P-31c", "property": "Bader charges", "method": {"name": "r²SCAN+rVV10, with Bader's analysis of the density", "program": "our DFT code", "known_error": "In our tests on over 100 crystals, our DFT code's and VASP's mean charges of an element differed by 0.01 e in the median, and by about 0.3 e at most, in perchlorates, where our DFT code's match a calculation with all the electrons."}, "notes": ["A Bader charge is not an oxidation state: in a salt it's usually smaller, and in an alloy it also counts how the atoms share the space.", "Our own script averages the atoms' charges, and gives any maximum of the density on a bond between two like atoms of a non-metal or metalloid to those atoms.", "The values leave out spin–orbit coupling.", "The remaining notes are on the crystal's structure and ground state.", "The gap of a halide in r²SCAN+rVV10 is typically 25 to 35% too narrow, by our tests."], "structure": {"cell": {"a": 6.745, "c": 13.17}, "sites": [["K", "2b", 0, 0, 0], ["Hg", "2c", "1/3", "2/3", 0.25], ["In", "2d", "2/3", "1/3", 0.25], ["Cl", "12i", 0.0162, 0.377, 0.6376]], "relaxed_in": "r²SCAN+rVV10", "starting_structure": "a calculated one from the Alexandria database"}, "values": {"mean_charges_e": {"K": 0.87, "Hg": 0.98, "In": 1.76, "Cl": -0.6}, "mean_basin_volumes_Å3": {"K": 21.6, "Hg": 19.8, "In": 13.6, "Cl": 33.1}}, "ground_state": {"method": "r²SCAN+rVV10", "program": "our DFT code", "energy_above_hull_meV_per_atom": 16, "magnetic_order": "none"}, "notes_on_the_results": {"notes": ["The basins leave out 2% of the cell, where the density is under 0.001 electrons per bohr³."]}, "run_times": {"this_property": ["Our DFT code, r²SCAN+rVV10 single point with Bader charges (18 atoms, 75 k-points): 41 s on 4 vCPUs (Intel Xeon)."]}}